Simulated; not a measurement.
{"title": "GeH₃SiH₃(g) + H* → GeH₃* + SiH₄(g), at a surface Si atom on H-covered Si(111)", "sort": "exchange with a surface group", "process": "epitaxy on Si from the vapour, or its doping, pretreatment or contamination", "equation": "GeH₃SiH₃(g) + H* → GeH₃* + SiH₄(g)", "surface": "H-covered Si(111): unreconstructed. Each dangling bond bears H. The site is a surface Si atom. In the equation, * marks a group on the surface.", "molecules": ["germylsilane"], "series": [{"series": "exchange with a surface group, as the reaction changes (crystal: Si; face: (111); cover of the other sites: H; at a surface Si atom)", "what_changes": "the reaction", "here": "GeH₃SiH₃(g) + H* → GeH₃* + SiH₄(g)"}, {"series": "exchange with a surface group, as the face changes (reaction: GeH₃SiH₃(g) + H* → GeH₃* + SiH₄(g); crystal: Si; cover of the other sites: H; at a surface Si atom)", "what_changes": "the face", "here": "(111)"}, {"series": "exchange with a surface group, as the crystal changes (reaction: GeH₃SiH₃(g) + H* → GeH₃* + SiH₄(g); face: (111); cover of the other sites: H)", "what_changes": "the crystal", "here": "Si, at a surface Si atom"}], "method": {"slab": "The slab has 8 atomic layers, and was built at the bulk's r²SCAN+rVV10 lattice constants. Its lowest two layers are held, as is the underside's ending of H. The top's reconstruction and cover were chosen, and weren't tested against others. For this record DFT relaxed all but the 27 held atoms of the slab's 90 (Si₇₂H₁₈), in a periodic cell of 11.53 by 11.53 Å at 120° (1.15 nm²) that is 32.5 Å high. Any DFT that went into making the slab beforehand, as for its lattice constants, was done in our DFT code, another plane-wave PAW code.", "dft": "Plane-wave PAW DFT in VASP 6.6.1, with a cutoff of 500 eV, a 2×2 mesh of k-points shifted from Γ by 0.5 and 0.5 of a step, Gaussian smearing of 0.02 eV and a dipole correction. Each gas is one molecule in a box, at the same cutoff. The PAW datasets are VASP's Ge_d, H_GW and Si, whose projectors are applied in real space on slabs. Structures were converged on r²SCAN+rVV10's own forces, to 0.03 eV/Å unless a doubt says otherwise, by our optimiser, in which a learned potential only chooses the next point. Each energy is then a single point from a fresh start, with its total moment held at a whole number. Where a closed shell on a slab had orbitals that polarise easily, or a narrow gap, a start with opposed moments was tried too, and a triplet if that won, if the gap was narrow or, in r²SCAN+rVV10, if one atom had filled and empty levels close together. A molecule with a small gap was tried at other total moments. Other methods began from r²SCAN+rVV10's moments, and on a slab kept an open shell's total. The lowest state is given, and that search can miss a lower one. The values in HSE06-D3(BJ), rev-vdW-DF2 and RPBE are such single points on r²SCAN+rVV10's structures, and not those methods' own minima or saddles. RPBE has no dispersion term, so can put a state that dispersion binds, as it does a large adsorbed molecule, far too high. The values on a finer k-mesh are single points on the same structures. Short launches in RPBE start each run, seed its spins, and print the charges of r²SCAN+rVV10's orbitals, which they then hold still. Their energies and forces, of which VASP can warn, aren't used.", "search": "Paths were searched with the potential PET-MAD (PET-MAD-S 1.6, learned from r²SCAN without spin), with D3(BJ) added. From 2 choices of reacting atoms it relaxed 112 poses with the bonds half made, tried to climb from 18 of them to saddles, and drove the bonds from 10 other starts, and found 7 paths, repeats included. The choices were of these sorts: the two bonds swap partners; the molecule's Ge atom gives one of its own H atoms to the leaving group, and takes the surface's. 4 of the lowest paths were then tried in DFT. The record gives one that runs downhill from the gas if there is one, and otherwise the lowest, preferring those without side reactions. Each saddle has a negative curvature in DFT, and was followed down on both sides. A lower path, or another reaction altogether, may exist. Any barrier between the gas and the path's start wasn't searched for in DFT.", "clusters": "A value “on a cluster” is the slab's in HSE06-D3(BJ), plus the named method's less HSE06-D3(BJ)'s on H16GeSi5, which is cut from each structure around the reacting atoms, with H on its 9 cut bonds. A gas is its own cluster. Those runs are PySCF's, all-electron and scalar-relativistic (X2C), with density fitting and no counterpoise correction. The functionals are in x2c-TZVPPall with added diffuse functions, and the VV10 and rVV10 terms are evaluated on densities that were converged without them. CCSD(T) is on restricted Hartree–Fock orbitals in x2c-TZVPPall, with a frozen core, and without the empty natural orbitals that MP2 and HSE06 hardly fill. MP2 adds those orbitals and the step to x2c-QZVPPall with diffuse functions, without extrapolating. Whatever the cluster leaves out, such as most of a molecule's binding by dispersion, stays the hybrid's. As a test of the cut, the change from r²SCAN+rVV10 to HSE06-D3(BJ) in the barrier differs by 0.00 eV between cluster and slab, or 0% of that value. In six other cases, ωB97M-V's values on a cluster lay a mean 0.07 eV (6%) from its values on the whole slab in our DFT code, mostly binding more, and 0.19 eV (25%) for one adsorption.", "zero_point_terms": "They are harmonic, from the vibrations of 13 atoms at and around the reacting bonds, with all the others held. Each is for r²SCAN+rVV10's own states, and needn't suit a method whose value is between others. DFT's are from central differences of 0.03 Å, which soften the turning of an X–H, so that a free H₂'s or HF's reads up to about 200i cm⁻¹. "}, "known_errors": ["This sort of step hasn't been checked against measurements. Where 17 of our saddles' energies from the gas were set against experiments, mostly for small molecules on silicon and metals, r²SCAN+rVV10 was off by 0.38 eV on average (70% of their mean size), and too low in 16. On the same structures the error was 0.30 eV (55%) in rev-vdW-DF2, 0.28 eV (51%) in RPBE. These checks, and any counts of repeated searches, are from calculations in our DFT code, another code. On our DFT code's structures for 81 cases, VASP's barriers and energies differed from that code's by a mean 0.016 eV in r²SCAN+rVV10 (1.4% of their mean size), by 0.009 eV or less in HSE06-D3(BJ) and RPBE (under 1%), and by 0.031 eV in rev-vdW-DF2 (3%). In the 38 quickest of 64 cases that were repeated whole, r²SCAN+rVV10's values differed by a median 0.013 eV (1%). But three of those searches ended with another path or site, and had values up to fourfold, or 1.5 eV, apart.", "In 94 random steps of this kind, a second search with two to four times the tries found a path more than 0.1 eV lower, or one with no barrier, in 6, where barriers averaged 1.0 eV. Six slower ones hadn't ended, and neither search can find a mechanism that wasn't among its routes.", "In our DFT code, a finer k-mesh moved barriers and reaction energies by under 0.01 eV on average (under 1%), and by 0.17 eV at most.", "Energies are electronic ones, extrapolated to no smearing, with no zero-point, thermal or entropy terms and no spin–orbit coupling. They hold for this slab and coverage, and the slab's size wasn't varied for this case."], "reacting_bonds": {"site_and_mechanism": "the molecule's Ge atom gives one of its own H atoms to the leaving group, and takes the surface's", "bonds_to_form": ["Ge91–Si5", "Ge91–H89", "H96–Si92"], "bonds_to_break": ["Ge91–Si92", "Ge91–H96", "Si5–H89"]}, "outcome": "Two saddles were found on the path.", "values": [{"quantity": "barrier", "definition": "The energy of saddle 1 less that of the path's start. It's the path's largest rise from a minimum to a later saddle.", "eV": {"r²SCAN+rVV10": 1.46, "CCSD(T) on a cluster": 1.59, "HSE06-D3(BJ)": 1.51, "rev-vdW-DF2": 1.38, "RPBE": 1.52, "ωB97M-V on a cluster": 1.55, "r²SCAN+rVV10 on a finer k-mesh": 1.46}, "agreement": "The slab's 3 methods with dispersion span 0.13 eV, or 9% of r²SCAN+rVV10's value.", "zero_point_term_to_add_eV": {"r²SCAN+rVV10": -0.06}}, {"quantity": "saddle's energy from the gas", "definition": "The energy of saddle 1 less that of the reactants apart. It's negative where the saddle lies below the gas's level.", "eV": {"r²SCAN+rVV10": 1.25, "CCSD(T) on a cluster": 1.28, "HSE06-D3(BJ)": 1.16, "rev-vdW-DF2": 1.13, "RPBE": 1.65, "ωB97M-V on a cluster": 1.24, "r²SCAN+rVV10 on a finer k-mesh": 1.25}, "agreement": "The slab's 3 methods with dispersion agree on the sign, and span 0.12 eV, or 10% of r²SCAN+rVV10's value. RPBE, without dispersion, has the same sign as r²SCAN+rVV10.", "zero_point_term_to_add_eV": {"r²SCAN+rVV10": -0.05}}, {"quantity": "reverse barrier", "definition": "The energy of saddle 1 less that of the path's end. It's the largest such rise on the way back from the path's end.", "eV": {"r²SCAN+rVV10": 1.71, "CCSD(T) on a cluster": 1.91, "HSE06-D3(BJ)": 1.82, "rev-vdW-DF2": 1.64, "RPBE": 1.61, "ωB97M-V on a cluster": 1.86, "r²SCAN+rVV10 on a finer k-mesh": 1.71}, "agreement": "The slab's 3 methods with dispersion span 0.18 eV, or 11% of r²SCAN+rVV10's value.", "zero_point_term_to_add_eV": {"r²SCAN+rVV10": -0.05}}, {"quantity": "largest rise", "definition": "Each method's own largest rise from one state to a later one, between the reactants and the products, among the states that it calculated. In r²SCAN+rVV10 it's from the path's start to saddle 1.", "eV": {"r²SCAN+rVV10": 1.46, "CCSD(T) on a cluster": 1.59, "HSE06-D3(BJ)": 1.51, "rev-vdW-DF2": 1.38, "RPBE": 1.65, "ωB97M-V on a cluster": 1.55, "r²SCAN+rVV10 on a finer k-mesh": 1.46}, "agreement": "The slab's 3 methods with dispersion span 0.13 eV, or 9% of r²SCAN+rVV10's value.", "zero_point_term_to_add_eV": {"r²SCAN+rVV10": -0.06}}, {"quantity": "adsorption energy", "definition": "The energy of the path's start less that of the reactants apart. It's negative where the gas binds, before it reacts. Only places near the reacting sites were searched.", "eV": {"r²SCAN+rVV10": -0.21, "CCSD(T) on a cluster": -0.31, "HSE06-D3(BJ)": -0.34, "rev-vdW-DF2": -0.25, "RPBE": 0.12, "ωB97M-V on a cluster": -0.31, "r²SCAN+rVV10 on a finer k-mesh": -0.21}, "agreement": "The slab's 3 methods with dispersion agree on the sign, and span 0.13 eV, or 62% of r²SCAN+rVV10's value. RPBE, without dispersion, has the opposite sign to r²SCAN+rVV10.", "zero_point_term_to_add_eV": {"r²SCAN+rVV10": 0.02}}, {"quantity": "reaction energy", "definition": "The energy of the products apart less that of the reactants apart. It's negative where the step releases energy. The surface after was relaxed from this path's end, and may not be in its lowest form.", "eV": {"r²SCAN+rVV10": -0.3, "CCSD(T) on a cluster": -0.42, "HSE06-D3(BJ)": -0.42, "rev-vdW-DF2": -0.33, "RPBE": -0.05, "ωB97M-V on a cluster": -0.4, "r²SCAN+rVV10 on a finer k-mesh": -0.31}, "agreement": "The slab's 3 methods with dispersion agree on the sign, and span 0.12 eV, or 40% of r²SCAN+rVV10's value. RPBE, without dispersion, has the same sign as r²SCAN+rVV10.", "zero_point_term_to_add_eV": {"r²SCAN+rVV10": -0.02}}, {"quantity": "reaction energy before anything leaves", "definition": "The energy of the path's end less that of the reactants apart.", "eV": {"r²SCAN+rVV10": -0.46, "CCSD(T) on a cluster": -0.63, "HSE06-D3(BJ)": -0.65, "rev-vdW-DF2": -0.52, "RPBE": 0.04, "ωB97M-V on a cluster": -0.61, "r²SCAN+rVV10 on a finer k-mesh": -0.46}, "agreement": "The slab's 3 methods with dispersion agree on the sign, and span 0.19 eV, or 41% of r²SCAN+rVV10's value. RPBE, without dispersion, has the opposite sign to r²SCAN+rVV10.", "zero_point_term_to_add_eV": {"r²SCAN+rVV10": 0.0}}, {"quantity": "desorption energy of what leaves", "definition": "The energy of the products apart less that of the path's end. It includes the surface's relaxation afterwards, and no barrier to it was searched for.", "eV": {"r²SCAN+rVV10": 0.15, "CCSD(T) on a cluster": 0.21, "HSE06-D3(BJ)": 0.24, "rev-vdW-DF2": 0.19, "RPBE": -0.09, "ωB97M-V on a cluster": 0.22, "r²SCAN+rVV10 on a finer k-mesh": 0.15}, "agreement": "The slab's 3 methods with dispersion agree on the sign, and span 0.09 eV, or 60% of r²SCAN+rVV10's value. RPBE, without dispersion, has the opposite sign to r²SCAN+rVV10.", "zero_point_term_to_add_eV": {"r²SCAN+rVV10": -0.03}}], "rate_constants": {"about": "log₁₀ of rates in s⁻¹ over one saddle at one site, by harmonic transition-state theory. Each takes its method's energies, and r²SCAN+rVV10's quantum vibrations of the atoms that the zero-point terms cover, with those under 50 cm⁻¹ raised to that. The spread is that of the methods with dispersion. It isn't the whole error, since tunnelling, other paths, anharmonic motion and the other atoms' entropy are left out. None is given where a barrier is too low for the theory, or from a molecule that the method binds by under 3kT. They haven't been checked against measurements, and aren't rates of growth or etching.", "tables": [{"of": "From the gas over saddle 1. It's for a free site and an ideal gas at 1 Torr, and holds while adsorbed molecules mostly desorb again. None is given where they would mostly fill the site.", "rates": [{"celsius": 400, "log10_per_second": {"r²SCAN+rVV10": -6.7, "CCSD(T) on a cluster": -6.9, "HSE06-D3(BJ)": -6.1, "rev-vdW-DF2": -5.8, "RPBE": -9.7, "ωB97M-V on a cluster": -6.7}, "spread_in_decades": 1.1}, {"celsius": 600, "log10_per_second": {"r²SCAN+rVV10": -4.4, "CCSD(T) on a cluster": -4.6, "HSE06-D3(BJ)": -3.9, "rev-vdW-DF2": -3.7, "RPBE": -6.7, "ωB97M-V on a cluster": -4.4}, "spread_in_decades": 0.9}, {"celsius": 800, "log10_per_second": {"r²SCAN+rVV10": -2.9, "CCSD(T) on a cluster": -3.1, "HSE06-D3(BJ)": -2.5, "rev-vdW-DF2": -2.4, "RPBE": -4.8, "ωB97M-V on a cluster": -2.9}, "spread_in_decades": 0.7}, {"celsius": 1000, "log10_per_second": {"r²SCAN+rVV10": -1.9, "CCSD(T) on a cluster": -2.0, "HSE06-D3(BJ)": -1.6, "rev-vdW-DF2": -1.4, "RPBE": -3.5, "ωB97M-V on a cluster": -1.9}, "spread_in_decades": 0.6}]}, {"of": "From the path's start over saddle 1. The molecule can desorb instead, so this doesn't rank gases by how readily they react.", "rates": [{"celsius": 400, "log10_per_second": {"r²SCAN+rVV10": 2.4, "CCSD(T) on a cluster": 1.4, "HSE06-D3(BJ)": 2.0, "rev-vdW-DF2": 3.0, "RPBE": null, "ωB97M-V on a cluster": 1.7}, "spread_in_decades": 1.6}, {"celsius": 600, "log10_per_second": {"r²SCAN+rVV10": null, "CCSD(T) on a cluster": 4.1, "HSE06-D3(BJ)": 4.5, "rev-vdW-DF2": 5.3, "RPBE": null, "ωB97M-V on a cluster": 4.3}}, {"celsius": 800, "log10_per_second": {"r²SCAN+rVV10": null, "CCSD(T) on a cluster": 5.7, "HSE06-D3(BJ)": 6.1, "rev-vdW-DF2": null, "RPBE": null, "ωB97M-V on a cluster": 5.9}}]}, {"of": "Backwards from the path's end over saddle 1. The molecule can desorb instead, so this doesn't rank gases by how readily they react.", "rates": [{"celsius": 400, "log10_per_second": {"r²SCAN+rVV10": null, "CCSD(T) on a cluster": -2.5, "HSE06-D3(BJ)": -1.8, "rev-vdW-DF2": null, "RPBE": null, "ωB97M-V on a cluster": -2.1}}]}]}, "notes": ["Where two minima follow each other on the path, the saddle between them wasn't located. They can differ in conformation or in bonding.", "HSE06-D3(BJ)'s exact exchange is on VASP's coarser grid (PRECFOCK = Fast). "], "states": {"about": "All of these are r²SCAN+rVV10's, unless a key names another method. An atom's number is its place in the cell, and a bonded neighbour is any atom within about 1.3 times the sum of the covalent radii, which at a saddle can be a mere contact. Energies count from the surface before the step, with any arriving gas far away. An imaginary wavenumber is from DFT's curvature along a direction that the optimiser's model gave, so its size is roughly a lower limit. Stiff vibrations are the harmonic ones above 1300 cm⁻¹, of the atoms around the reacting bonds alone. A slab's gap and edges are those of the whole thin slab at its k-points, surface states and underside included, so they aren't the material's own. Those points omit Γ, so they can overstate even the slab's gap, and serve only to compare states. Where a molecule has no bound empty level, its LUMO is a state of its box. The dipole is the whole cell's, and is positive where its positive end is on top. Bader's charges are left out where their basins were doubtful, and on a slab with covalent bonds between like atoms, where their signs can mislead. Hirshfeld's are on another scale, and are usually several times smaller. ", "in_order": [{"state": "the surface before the step", "is": "a minimum", "lengths_Å": {"Si5–H89": 1.5}, "stiff_vibrations_per_cm": [2144], "bonded_neighbours_Å": {"Si5": "H89 1.50, Si18 2.35, Si17 2.35, Si14 2.35", "H89": "Si5 1.50"}, "hirshfeld_charges_e": {"Si5": 0.06, "H89": -0.07}, "gap_eV": {"r²SCAN+rVV10": 1.26, "HSE06-D3(BJ)": 1.68}, "band_edges_from_the_vacuum_eV": {"r²SCAN+rVV10": {"highest_filled": -5.0, "lowest_empty": -3.74}, "HSE06-D3(BJ)": {"highest_filled": -5.24, "lowest_empty": -3.56}}, "dipole_e_Å": 0.0}, {"state": "the arriving gas", "is": "a molecule of GeSiH₆", "lengths_Å": {"H96–Si92": 3.24, "Ge91–Si92": 2.36, "Ge91–H96": 1.53}, "stiff_vibrations_per_cm": [2130, 2144, 2145, 2215, 2228, 2229], "bonded_neighbours_Å": {"Ge91": "H97 1.53, H96 1.53, H98 1.53, Si92 2.36", "Si92": "H94 1.48, H95 1.48, H93 1.48, Ge91 2.36", "H96": "Ge91 1.53"}, "hirshfeld_charges_e": {"Ge91": 0.18, "Si92": 0.23, "H96": -0.06}, "homo_lumo_gap_eV": {"r²SCAN+rVV10": 7.08, "HSE06-D3(BJ)": 7.29}}, {"state": "the path's start", "is": "a minimum", "energy_eV": -0.21, "lengths_Å": {"Ge91–Si5": 4.75, "Ge91–H89": 3.48, "H96–Si92": 3.22, "Ge91–Si92": 2.37, "Ge91–H96": 1.53, "Si5–H89": 1.5}, "stiff_vibrations_per_cm": [2125, 2139, 2142, 2149, 2207, 2221, 2225], "bonded_neighbours_Å": {"Si5": "H89 1.50, Si18 2.34, Si14 2.35, Si17 2.35", "H89": "Si5 1.50", "Ge91": "H97 1.53, H98 1.53, H96 1.53, Si92 2.37", "Si92": "H94 1.48, H93 1.48, H95 1.48, Ge91 2.37", "H96": "Ge91 1.53"}, "hirshfeld_charges_e": {"Si5": 0.06, "H89": -0.07, "Ge91": 0.17, "Si92": 0.22, "H96": -0.06}, "gap_eV": {"r²SCAN+rVV10": 1.26, "HSE06-D3(BJ)": 1.68}, "dipole_e_Å": -0.01}, {"state": "saddle 1", "is": "a saddle", "energy_eV": 1.25, "lengths_Å": {"Ge91–Si5": 3.87, "Ge91–H89": 2.7, "H96–Si92": 1.76, "Ge91–Si92": 2.42, "Ge91–H96": 1.74, "Si5–H89": 1.5}, "angles_deg": {"Si92–Ge91–Si5": 137, "H96–Ge91–Si5": 171, "H89–Si5–Ge91": 31, "Si92–Ge91–H89": 153, "H96–Ge91–H89": 160, "Si5–H89–Ge91": 132, "Ge91–Si92–H96": 46, "Ge91–H96–Si92": 88}, "imaginary_wavenumber_per_cm": 329, "stiff_vibrations_per_cm": [1524, 2043, 2073, 2125, 2161, 2187, 2247], "bonded_neighbours_Å": {"Si5": "H89 1.50, Si17 2.34, Si18 2.35, Si14 2.35", "H89": "Si5 1.50", "Ge91": "H97 1.54, H98 1.54, H96 1.74, Si92 2.42", "Si92": "H93 1.48, H95 1.49, H94 1.49, H96 1.76, Ge91 2.42", "H96": "Ge91 1.74, Si92 1.76"}, "hirshfeld_charges_e": {"Si5": 0.06, "H89": -0.07, "Ge91": 0.11, "Si92": 0.27, "H96": -0.04}, "gap_eV": {"r²SCAN+rVV10": 1.26, "HSE06-D3(BJ)": 1.68}, "dipole_e_Å": -0.01}, {"state": "intermediate 1", "is": "a minimum", "energy_eV": 0.93, "lengths_Å": {"Ge91–Si5": 2.61, "Ge91–H89": 1.84, "H96–Si92": 1.49, "Ge91–Si92": 3.63, "Ge91–H96": 2.71, "Si5–H89": 1.6}}, {"state": "intermediate 2", "is": "a minimum", "energy_eV": 0.93, "lengths_Å": {"Ge91–Si5": 2.57, "Ge91–H89": 1.81, "H96–Si92": 1.48, "Ge91–Si92": 4.05, "Ge91–H96": 3.35, "Si5–H89": 1.62}}, {"state": "saddle 2", "is": "a saddle", "energy_eV": 0.98, "lengths_Å": {"Ge91–Si5": 2.43, "Ge91–H89": 1.72, "H96–Si92": 1.48, "Ge91–Si92": 4.29, "Ge91–H96": 3.61, "Si5–H89": 1.8}, "angles_deg": {"Si92–Ge91–Si5": 128, "H96–Ge91–Si5": 135, "H89–Si5–Ge91": 45, "Si92–Ge91–H89": 176, "H96–Ge91–H89": 163, "Si5–H89–Ge91": 87, "Ge91–Si92–H96": 53, "Ge91–H96–Si92": 107}, "imaginary_wavenumber_per_cm": 244, "stiff_vibrations_per_cm": [1500, 2025, 2060, 2220, 2229, 2232, 2234], "bonded_neighbours_Å": {"Si5": "H89 1.80, Si14 2.34, Si18 2.35, Si17 2.37, Ge91 2.43", "H89": "Ge91 1.72, Si5 1.80", "Ge91": "H97 1.55, H98 1.55, H89 1.72, Si5 2.43", "Si92": "H95 1.48, H94 1.48, H93 1.48, H96 1.48", "H96": "Si92 1.48"}, "hirshfeld_charges_e": {"Si5": 0.06, "H89": -0.05, "Ge91": 0.11, "Si92": 0.28, "H96": -0.07}, "gap_eV": {"r²SCAN+rVV10": 1.27, "HSE06-D3(BJ)": 1.68}, "dipole_e_Å": -0.04}, {"state": "the path's end", "is": "a minimum", "energy_eV": -0.46, "lengths_Å": {"Ge91–Si5": 2.38, "Ge91–H89": 1.53, "H96–Si92": 1.48, "Ge91–Si92": 5.09, "Ge91–H96": 4.4, "Si5–H89": 3.24}, "stiff_vibrations_per_cm": [2114, 2132, 2133, 2223, 2233, 2234, 2235], "bonded_neighbours_Å": {"Si5": "Si18 2.35, Si14 2.35, Si17 2.35, Ge91 2.38", "H89": "Ge91 1.53", "Ge91": "H89 1.53, H97 1.53, H98 1.53, Si5 2.38", "Si92": "H96 1.48, H94 1.48, H93 1.48, H95 1.48", "H96": "Si92 1.48"}, "hirshfeld_charges_e": {"Si5": 0.01, "H89": -0.06, "Ge91": 0.17, "Si92": 0.28, "H96": -0.07}, "gap_eV": {"r²SCAN+rVV10": 1.26, "HSE06-D3(BJ)": 1.68}, "dipole_e_Å": 0.0}, {"state": "the surface after the step", "is": "a minimum", "lengths_Å": {"Ge91–Si5": 2.38, "Ge91–H89": 1.53, "Si5–H89": 3.24}, "stiff_vibrations_per_cm": [2116, 2135, 2135], "bonded_neighbours_Å": {"Si5": "Si14 2.35, Si18 2.35, Si17 2.35, Ge91 2.38", "H89": "Ge91 1.53", "Ge91": "H97 1.53, H89 1.53, H98 1.53, Si5 2.38"}, "hirshfeld_charges_e": {"Si5": 0.01, "H89": -0.06, "Ge91": 0.17}, "gap_eV": {"r²SCAN+rVV10": 1.26, "HSE06-D3(BJ)": 1.68}, "band_edges_from_the_vacuum_eV": {"r²SCAN+rVV10": {"highest_filled": -5.01, "lowest_empty": -3.75}, "HSE06-D3(BJ)": {"highest_filled": -5.26, "lowest_empty": -3.58}}, "dipole_e_Å": -0.01}, {"state": "the leaving gas", "is": "a molecule of SiH₄", "lengths_Å": {"H96–Si92": 1.48}, "stiff_vibrations_per_cm": [2233, 2242, 2243, 2244], "bonded_neighbours_Å": {"Si92": "H94 1.48, H96 1.48, H93 1.48, H95 1.48", "H96": "Si92 1.48"}, "hirshfeld_charges_e": {"Si92": 0.29, "H96": -0.07}, "homo_lumo_gap_eV": {"r²SCAN+rVV10": 8.76, "HSE06-D3(BJ)": 9.01}}]}, "structures": {"about": "Positions in Å of the reacting groups and the atoms that hold them, with the vacuum along +z. The slab is periodic in its plane, so two bonded atoms may be printed a cell apart. The minima and saddles are r²SCAN+rVV10's.", "the path's start": "Si5 1.93 5.55 17.65; Si14 1.92 3.33 16.90; Si17 0.00 6.65 16.89; Si18 3.85 6.66 16.89; H89 1.93 5.56 19.15; Ge91 2.67 3.59 21.92; Si92 4.91 2.81 21.79; H93 4.93 1.34 21.56; H94 5.63 3.48 20.68; H95 5.60 3.11 23.06; H96 2.00 3.03 23.18; H97 1.84 3.15 20.71; H98 2.63 5.11 22.00", "saddle 1": "Si5 1.92 5.55 17.64; Si14 1.93 3.32 16.91; Si17 0.00 6.66 16.88; Si18 3.85 6.66 16.90; H89 1.87 5.59 19.14; Ge91 3.52 4.57 21.02; Si92 5.60 3.60 21.77; H93 5.45 2.22 21.25; H94 6.62 4.37 21.01; H95 6.12 3.55 23.16; H96 4.06 3.92 22.54; H97 2.37 3.56 21.18; H98 3.08 5.80 21.85", "saddle 2": "Si5 1.94 5.52 17.66; Si14 1.92 3.30 16.90; Si17 0.01 6.65 16.88; Si18 3.85 6.66 16.88; H89 1.05 5.58 19.22; Ge91 2.54 5.22 20.00; Si92 6.39 4.27 21.64; H93 5.62 3.37 20.74; H94 7.66 4.66 20.98; H95 6.68 3.57 22.91; H96 5.59 5.48 21.91; H97 1.76 4.05 20.65; H98 2.25 6.46 20.87", "the path's end": "Si5 1.93 5.55 17.66; Si14 1.92 3.33 16.89; Si17 0.01 6.66 16.89; Si18 3.84 6.66 16.89; H89 0.55 5.12 20.56; Ge91 1.93 5.52 20.03; Si92 6.57 4.14 21.61; H93 5.69 3.29 20.79; H94 7.78 4.51 20.82; H95 6.99 3.40 22.82; H96 5.85 5.37 22.01; H97 2.96 4.51 20.55; H98 2.28 6.90 20.59"}, "run_times": ["relaxations with the learned potential PET-MAD and D3(BJ) (90 atoms): 23 s on 8 vCPUs (AMD EPYC).", "search for the step's paths with the learned potential PET-MAD and D3(BJ) (98 atoms): 5,892 s on 16 vCPUs (AMD EPYC).", "single points of a molecule or a capped cluster in HSE06-D3(BJ), ωB97M-V, r²SCAN+rVV10, in a triple-zeta basis, in PySCF, 8 runs (5 to 22 atoms): 18 to 182 s each on 8 vCPUs (AMD EPYC).", "CCSD(T) of a molecule or a capped cluster in a triple-zeta basis, with MP2 in a quadruple-zeta one, in PySCF, 4 runs (5 to 17 atoms): 10 to 203 s each on 8 vCPUs (AMD EPYC, Intel Xeon).", "CCSD(T) of a molecule or a capped cluster in a triple-zeta basis, with MP2 in a quadruple-zeta one, in PySCF, 4 runs (22 atoms): 327 to 418 s each on 16 vCPUs (Intel Xeon)."]}